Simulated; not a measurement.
{"formula": "NaEuAg2In4", "space_group": "Amm2", "property": "orbital make-up of the electronic states", "method": {"name": "r²SCAN, with Löwdin's projections of the states", "program": "our DFT code", "known_error": "In our tests on 61 crystals, our DFT code and VASP agreed within 0.05 eV on a centre and 1 point on a share nine times in ten, but another choice of orbitals often changes a share by 10 to 60% of itself, and typically moves a centre by 0.1 eV, or by 0.3 for an early metal's d and 0.7 for a metal's p."}, "notes": ["Our DFT code projects the states on free atoms' orbitals, made orthogonal by Löwdin's method, and our own script averages over energy, so counts and shares are approximate.", "A shell's centre is the mean energy of the middle 80% of its filled states, over all its element's atoms, and its marks are the means around their 10% and 90% points. Its count includes its share of the bonds, so a formally empty shell has one too.", "Energies are from the Fermi level, and states are counted down to −12 eV, or −17 for Eu 5d, In 5s and In 5p. A shell may have gaps between its marks, so its centre is a mean and needn't be a level. Weight in a distant band can pull a mark far out, and the centre too.", "Densities of states are of both spins, and are converged to about 5%, except beside narrow peaks and in dips. Those at the Fermi level are averaged over about 0.1 eV, so beside a steep edge they take in its tail.", "The rest of the states lies in shells that aren't named, such as most elements' outer s, or in no orbital, as between the atoms. Most metals' empty p shells aren't projected on, so their neighbours' counts and shares take in part of that weight.", "The d shell of Eu is wide enough to take in part of the neighbours' states, so its weight in the filled states and at the Fermi level can be too high.", "These states are calculated without spin–orbit coupling, which would split Eu 4f and In 5p.", "The remaining notes are on the crystal's structure and ground state.", "r²SCAN puts Eu's filled 4f levels too high, which narrows the gap of a compound of divalent Eu or closes it, and its volume can be 5% too small.", "r²SCAN can choose the wrong magnetic order in a metal."], "caution": "The crystal's structure or ground state is in some doubt; see the notes after the results.", "values": {"filled_shells": {"Eu 5d": {"electrons_per_atom": 1.7, "centre_eV": -2.89, "lower_mark_eV": -6.8, "upper_mark_eV": -0.4}, "Eu 4f": {"electrons_per_atom": 6.9, "centre_eV": -0.36, "lower_mark_eV": -0.5, "upper_mark_eV": -0.3}, "Ag 4d": {"electrons_per_atom": 9.7, "centre_eV": -5.29, "lower_mark_eV": -5.9, "upper_mark_eV": -4.6}, "In 5s": {"electrons_per_atom": 1.2, "centre_eV": -5.58, "lower_mark_eV": -7.9, "upper_mark_eV": -1.7}, "In 5p": {"electrons_per_atom": 2.2, "centre_eV": -2.55, "lower_mark_eV": -6.3, "upper_mark_eV": -0.5}}, "states_at_the_fermi_level_per_eV_per_atom": 0.42, "mean_states_per_eV_per_atom_in_ranges_from_the_fermi_level": {"−1.5 to 0 eV": 1.0, "−0.3 to 0 eV": 0.8, "0 to 0.3 eV": 0.37, "0 to 1.5 eV": 0.35}, "shares_at_the_fermi_level_percent": {"In 5p": 51, "Eu 4f": 16, "Eu 5d": 14, "In 5s": 9, "Ag 4d": 2, "the rest": 8}, "states_at_the_fermi_level_per_eV_per_atom_of_its_element": {"Eu 5d": 0.47, "Eu 4f": 0.53, "Ag 4d": 0.041, "In 5s": 0.074, "In 5p": 0.42}}, "structure": {"cell": {"a": 7.714, "b": 4.678, "c": 10.797}, "sites": [["Na", "2a", 0, 0, 0], ["Eu", "2b", 0.5, 0, 0.1469], ["Ag", "2a", 0, 0, 0.2834], ["Ag", "2b", 0.5, 0, 0.8579], ["In", "4c", 0.1926, 0, 0.7113], ["In", "4c", 0.2986, 0, 0.4366]], "relaxed_in": "r²SCAN", "starting_structure": "a calculated one from the Open Quantum Materials Database"}, "ground_state": {"method": "r²SCAN", "program": "our DFT code", "energy_above_hull_meV_per_atom": 17, "magnetic_order": "ferromagnetic", "kind_of_order_is_decided_in_this_method": false}, "notes_on_the_results": {"notes": ["Within 1.5 eV of the Fermi level the density of states, per eV and atom and averaged over about 0.1 eV, is highest (4.15) at −0.35 eV. It stays above half of that from −0.47 to −0.23 eV. Within 1.5 eV of the Fermi level it is lowest (0.32) at +0.35 eV.", "The remaining notes are on the crystal's structure and ground state.", "The magnetic order is undecided, since the lowest states are too close to rank with confidence."]}, "run_times": {"this_property": ["Our DFT code, r²SCAN single point with density of states (8 atoms, 320 k-points, 2,025-point k-mesh for the density of states, spin-polarised): 2.1 min on 16 vCPUs (Intel Xeon)."]}}